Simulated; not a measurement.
{"conductor": "Ru (hcp)", "boundary": "(21-32) twin boundary", "disorientation_deg": 50, "series": ["The resistance of grain boundaries in Ru (hcp): twins by 180° about the boundary's normal", "The resistance of the (21-32) twin boundary in hcp conductors"], "method": "Landauer transmission at zero bias between two semi-infinite perfect crystals, from plane-wave PAW DFT in our DFT code, in r²SCAN, PBEsol and LAK (the meta-GGA of Lebeda, Aschebrock and Kümmel), all on one structure. The junction's potential comes from a slab of 118 atoms, with about 15 Å or more of each crystal, k-points that span 38 Å or more, a Gaussian smearing of 0.1 eV and no search for lower electronic states. The program then solved that slab again with Fermi–Dirac occupations at 300 K, on k-points that it chose for an error of 1% in the resistance (192 inequivalent ones in r²SCAN, where the table of runs counts the first run's). Each crystal's potential comes from a bulk run of its own. The plane waves fade out smoothly around 450 eV in r²SCAN, 360 eV in PBEsol and 570 eV in LAK. The conductance per area, G, is averaged over the electrons' energies at 300 K, with the atoms at rest, and is summed over 467 inequivalent k-points in r²SCAN, which the program refined. With G₁ and G₂ the perfect crystals' ballistic conductances, the specific resistance is 1/G − (1/G₁ + 1/G₂)/2, a formula that takes the arriving electrons' directions to be randomised. 1 fΩ m² is 10⁻¹⁵ Ω m².", "structure_found_by": "The clean boundary is flat, ordered and at 0 K. 1,392 trials on interatomic potentials, ranked by the learned potential PET-MAD, proposed its forms. r²SCAN relaxed the best in a periodic bicrystal, whose boundaries are about 13 Å apart, and this is the lowest that ended soundly, or the simplest that ties with it. It was then set between two perfect crystals at r²SCAN's lattice, which were held at the offset of that bicrystal's grains, and r²SCAN relaxed the 18 Å between them again, in a slab with about 7 Å or more of each.", "tests": "On 15 ordered grain boundaries in 11 conductors, 25 Å of each crystal in the slab changed the resistance by at most 0.5%. Relaxing a region about 10 Å thicker around each of those boundaries changed its resistance by at most 2%. As a second code, SIESTA with TBtrans repeated 200 of our smaller ordered boundaries in PBEsol, on the same structures and by the same formula. Of those, 95 had a guest, and 183 were drawn at random. It gave no result on 2 more. Our DFT code's whole resistance differed from SIESTA's by a median 1.3%, and by at most 20%.", "lab_check": "This method missed its lab check. As a share of what measured polycrystals show for each boundary crossed, which is itself uncertain by up to twofold, the median resistance of clean coincidence boundaries was about 90% in Al, 20% in Cu and 20% in Ni. Against less certain measurements it was about 50% in Au and 80% in Mo. Aluminium's coherent twin resisted 9 times as much as in its one measurement, in each of two programs. Earlier studies by this method missed too, as real boundaries in bulk metals resisted more than the calculated ones.", "results": {"r²SCAN": {"specific_resistance_fOhm_m2": 0.749, "conductance_per_fOhm_m2": 0.7274, "perfect_crystal's_ballistic_conductance_per_fOhm_m2": 1.6, "percent_of_channels_reflected": 54.5, "program's_estimate_of_the_k_sum's_error_in_the_conductance_percent": 0.8}, "PBEsol": {"specific_resistance_fOhm_m2": 0.753, "conductance_per_fOhm_m2": 0.7239, "perfect_crystal's_ballistic_conductance_per_fOhm_m2": 1.59, "percent_of_channels_reflected": 54.5, "program's_estimate_of_the_k_sum's_error_in_the_conductance_percent": 0.8}, "LAK": {"specific_resistance_fOhm_m2": 0.754, "conductance_per_fOhm_m2": 0.7258, "perfect_crystal's_ballistic_conductance_per_fOhm_m2": 1.6, "percent_of_channels_reflected": 54.7, "program's_estimate_of_the_k_sum's_error_in_the_conductance_percent": 0.8}}, "range_across_methods_as_percent_of_their_mean": 0.6, "resistivity_that_one_such_boundary_across_a_line_every_10_nm_would_add_uOhm_cm": {"r²SCAN": 7.49, "PBEsol": 7.53, "LAK": 7.54}, "copper_calculated_likewise": {"boundary": "Σ5 (210)[001] symmetric tilt boundary", "specific_resistance_fOhm_m2": {"r²SCAN": 0.142, "PBEsol": 0.14, "LAK": 0.146}, "this_boundary's_over_that": {"r²SCAN": 5.3, "PBEsol": 5.4, "LAK": 5.2}}, "the_boundary": {"about": "In r²SCAN, for the clean boundary in the periodic bicrystal. A bond joins atoms within 3.24 Å. An atom is disturbed if its neighbours lie, as a root mean square, over a tenth of the shortest bond from their places in either grain.", "lattice_constants_A": [2.704, 2.704, 4.262], "energy_J_m2": 2.05, "excess_volume_A3_per_A2": 0.29, "repeat's_area_A2": 33.0, "the_boundary's_plane_is": "no mirror or glide plane", "disturbed_atoms_per_nm2": 39.4, "net_bonds_missing_per_nm2": 15.1, "shortest_distances_A": {"bicrystal": {"Ru–Ru": 2.45}, "bulk": {"Ru–Ru": 2.64}}}, "its_electrons": {"method": "r²SCAN", "percent_reflected_at_0.15_eV_below_the_Fermi_level_at_it_and_0.15_eV_above": [54, 54, 55], "least_and_most_Bader_charge_e": {"between_the_crystals": {"Ru": [-0.03, 0.03]}, "in_the_lower_crystal": {"Ru": 0.0}}}, "structure": {"repeat_in_the_plane_A": [[5.0477, 0.0, 0.0], [2.1505, 6.5415, 0.0]], "lower_crystal": {"fills_the_heights_below_A": 3.6, "vectors_A": [[5.0477, 0.0, 0.0], [2.1505, 6.5415, 0.0], [-0.7243, 2.4737, 0.8174]], "atoms_A": [["Ru", 0.102, 0.212, 6.325], ["Ru", -0.973, -1.941, 7.415]]}, "atoms_between_A": [["Ru", 6.578, 5.876, 3.875], ["Ru", 1.181, 1.252, 4.152], ["Ru", 3.708, 1.811, 4.694], ["Ru", 5.505, 3.721, 4.966], ["Ru", 2.979, 4.278, 5.508], ["Ru", 4.783, 6.201, 5.776], ["Ru", 0.109, 0.211, 6.32], ["Ru", 1.908, 2.129, 6.606], ["Ru", 4.428, 2.703, 7.165], ["Ru", 6.217, 4.596, 7.403], ["Ru", 3.693, 5.15, 7.931], ["Ru", 3.378, 0.542, 8.217], ["Ru", 0.862, 1.087, 8.799], ["Ru", 2.624, 3.033, 9.099], ["Ru", 5.161, 3.558, 9.634], ["Ru", 1.902, 5.464, 9.836], ["Ru", 4.412, 6.012, 10.297], ["Ru", 4.086, 1.392, 10.671], ["Ru", 1.57, 1.987, 11.292], ["Ru", 3.367, 3.922, 11.587], ["Ru", 2.607, 6.281, 12.154], ["Ru", 2.943, 0.052, 12.593], ["Ru", 5.881, 4.055, 12.861], ["Ru", 3.891, 2.259, 13.382], ["Ru", 1.316, 1.545, 13.956], ["Ru", 6.739, 6.114, 14.416], ["Ru", 4.231, 5.586, 14.773], ["Ru", 2.433, 3.685, 15.046], ["Ru", 4.931, 3.153, 15.573], ["Ru", 3.16, 1.214, 15.861], ["Ru", 0.636, 0.67, 16.445], ["Ru", 5.987, 5.279, 16.734], ["Ru", 3.481, 4.737, 17.262], ["Ru", 1.702, 2.839, 17.496], ["Ru", 4.231, 2.269, 18.039], ["Ru", 2.425, 0.348, 18.342], ["Ru", 7.101, 6.336, 18.889], ["Ru", 5.298, 4.412, 19.156], ["Ru", 2.775, 3.859, 19.691], ["Ru", 0.975, 1.946, 19.967], ["Ru", 3.498, 1.386, 20.513], ["Ru", 3.853, 6.011, 20.787], ["Ru", 6.376, 5.451, 21.329], ["Ru", 4.571, 3.537, 21.604]], "upper_crystal": {"fills_the_heights_above_A": 21.877, "vectors_A": [[-5.0477, 0.0, 0.0], [-2.1505, -6.5415, 0.0], [0.7243, -2.4737, 0.8174]], "atoms_A": [["Ru", 7.096, 6.33, 18.88], ["Ru", 8.171, 8.483, 19.97]]}}, "run_times": ["r²SCAN relaxation between two leads, in our DFT code (78 atoms): 11 s on one H200.", "r²SCAN transmission in our DFT code (118 atoms): 350 s on one H200.", "PBEsol transmission in our DFT code (118 atoms): 270 s on one H200.", "LAK transmission in our DFT code (118 atoms): 499 s on one H200."]}